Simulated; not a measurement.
{"formula": "CaCu3MnRu3O12", "space_group": "R-3", "property": "Mössbauer parameters", "of": {"nucleus": "99Ru"}, "method": {"name": "r²SCAN", "program": "dft", "known_error": "In our tests its isomer shifts missed 11 measured ones by 0.06 mm/s on average, of a range of 1.9."}, "notes": ["The parameters are for atoms at rest. Velocities are for the γ ray of 89.4 keV. They are calculated without the U, on the structure and in the magnetic order that r²SCAN+U gave. The coupling is eQVzz, for the excited level's tabulated quadrupole moment Q of +231 mb (Stone, IAEA, INDC(NDS)-0833, 2021).", "The hyperfine field rests on the calculated magnetic order, leaves out its orbital and dipolar parts, which can be as large, and isn't given as a value. In our tests on two oxides, with parallel spins, it was 0.9 and 2.9 times the measured one.", "The isomer shift is against Ru metal, from the density at the nucleus by a straight line that is fitted to the measured shifts of 11 sites. Four of those are complex ions, which we calculated in salts of our own choice. We haven't compared this nucleus's calculated couplings with measured ones.", "The gradients are those of the magnetic state, whose order, uneven filling of the orbitals or slight distortion can give a site a gradient or an asymmetry that the structure's symmetry forbids.", "The gradient at Ru depends on how its open d shell is filled, which spin–orbit coupling, left out here, can change. In our tests on four salts of Fe with nearly degenerate d orbitals, the splittings were mostly 1.6 to 3 times too large.", "The remaining notes are on the crystal's structure and ground state.", "r²SCAN+U can choose the wrong magnetic order, or give one to a crystal that really has none."], "caution": "The crystal's structure or ground state is in some doubt; see the notes after the results.", "values": {"sites": {"Ru": {"isomer_shift_mm_per_s": -0.22, "quadrupole_coupling_mm_per_s": 0.2, "Vzz_1e21_V_per_m2": 2.59, "asymmetry": 0.79, "Vzz_axis": "at 78° to its shortest bond (to O)", "contact_hyperfine_field_T": null}}}, "structure": {"cell": {"a": 10.486, "c": 6.442}, "sites": [["Ca", "3a", 0, 0, 0], ["Cu", "9e", 0.5, 0, 0], ["Mn", "3b", 0, 0, 0.5], ["Ru", "9d", 0.5, 0, 0.5], ["O", "18f", 0.0165, 0.1643, 0.6818], ["O", "18f", 0.0442, 0.2611, 0.0874]], "relaxed_in": "r²SCAN+U (U = 3 eV on Cu and 1.7 eV on Mn)", "starting_structure": "a calculated one from the Materials Project"}, "ground_state": {"method": "r²SCAN+U", "program": "dft", "energy_above_hull_meV_per_atom": 17, "magnetic_order": "ferrimagnetic", "kind_of_order_is_decided_in_this_method": false}, "notes_on_the_results": {"notes": ["At Ru the calculation gives a contact hyperfine field of +30.9 T, counted as positive along the crystal's net spin moment.", "By Löwdin's projections, Ru's d orbitals hold 6.20 electrons, and dxy + dx²−y² − (dxz + dyz)/2 − dz² is +0.05, with z along the axis of Vzz. These counts move charge from anions to cations, so they compare only between sites with like neighbours, and to about 0.03 electron. A positive imbalance makes Vzz more positive, but uneven p orbitals, which aren't counted, often outweigh it.", "The remaining notes are on the crystal's structure and ground state.", "The electrons with a U may settle in several states, and this is the lowest that a search found in this cell.", "The crystal comes out as a metal with its U, which suits insulators: a U favours moments, and an order of charges or orbitals that would open a gap can be missed.", "The ground state leaves out spin–orbit coupling, which is strong on Ru, and can change or remove the moments, and with them the order and any gap."]}, "run_times": {"this_property": ["r²SCAN single point (20 atoms, 54 k-points, spin-polarised): 53 s on 4 vCPUs (Intel Xeon).", "r²SCAN single point, 2 runs (20 atoms, 8×8×8 k-mesh, spin-polarised): 1.8 to 2.1 min each on 16 vCPUs (Intel Xeon).", "r²SCAN single point with electric field gradients, 2 runs (20 atoms, spin-polarised): 90 s (8×8×8 k-mesh) and 2.6 min (864 k-points) on 16 vCPUs (Intel Xeon).", "Together these used 2.2 vCPU-hours."]}}